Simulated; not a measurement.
{"formula": "HfRhBi", "space_group": "F-43m", "property": "infrared spectrum", "method": {"name": "r²SCAN, from the harmonic vibrations at Γ and the Born charges", "program": "dft", "known_error": "In our tests of r²SCAN on 200 measured infrared and Raman lines of 41 crystals, half of the frequencies were within 1.6% and nine in ten within 7%, soft ones worst, but no intensity was compared with a measurement."}, "notes": ["By symmetry, the optical modes are 2T2, seen in both Raman and infrared spectra.", "Only a few kinds of bond are examined in naming a mode's motion, so it may also stretch others.", "The lines are at their harmonic, transverse frequencies. Stability away from Γ wasn't calculated. Intensities are areas, averaged over directions and for a mole of the formula as it's written. A relative one has the largest as 100. Only the main shares of the kinetic energy are given.", "The remaining notes are on the crystal's structure and ground state.", "The ground state's two gaps alone don't show whether spin–orbit coupling has inverted the bands.", "Without spin–orbit coupling, the gap in r²SCAN of a compound of Pb, Bi or Po can be far wider than the real one, as it is in PbTe and Bi₂Te₃."], "caution": "Some of these results are doubtful; see the notes after them.", "structure": {"cell": {"a": 6.379}, "sites": [["Hf", "4a", 0, 0, 0], ["Rh", "4c", 0.25, 0.25, 0.25], ["Bi", "4b", 0.5, 0.5, 0.5]], "relaxed_in": "r²SCAN", "starting_structure": "a calculated one, made by putting other elements into a structure from the Materials Project or the Crystallography Open Database and relaxing it with the learned potential PET-OMat"}, "values": {"infrared_active_lines": 2, "strongest_line_cm-1": 185, "its_intensity_km_per_mol": 756, "total_intensity_km_per_mol": 802, "highest_polar_longitudinal_frequency_cm-1": 213, "lines": [{"frequency_cm-1": 136, "symmetry": "T2", "relative_intensity": 6, "raman_active": true, "kinetic_energy": "Hf 56%, Bi 44%"}, {"frequency_cm-1": 185, "symmetry": "T2", "relative_intensity": 100, "raman_active": true, "kinetic_energy": "Rh 79%", "motion": "stretches Rh–Bi"}]}, "ground_state": {"method": "r²SCAN", "program": "dft", "energy_above_hull_meV_per_atom": 0, "magnetic_order": "none"}, "notes_on_the_results": {"notes": ["The Born charges, as means over directions and each element's atoms, are 3.15 for Hf, −4.63 for Rh and 1.48 for Bi. A flat surface's strongest phonon polariton, at which the permittivity is −1, lies at 211 cm⁻¹.", "Spin–orbit coupling may invert the bands, and these values, which leave it out, could then be far off."]}, "run_times": {"this_property": ["r²SCAN DFPT Γ-point phonons, permittivity and Born charges with their ground state (3 atoms, 8×8×8 k-mesh, 12×12×12 k-mesh for the density and further k-points of its own for the field's response): 44 s on 4 vCPUs (AMD EPYC)."]}}